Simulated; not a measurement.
{"material": "amorphous Al₇₆Ti₂₄ oxide", "family": "amorphous high-κ oxides", "design": {"base": "Al", "second": "Ti", "second_percent": 24, "third": null, "third_percent": 0, "fourth": null, "fourth_percent": 0, "nitrogen": 0}, "nominal_atomic_percent": {"Al": 29.01, "O": 61.83, "Ti": 9.16}, "method": "One cell of this glass, which learned potentials quenched from the melt and DFT then relaxed. One cell's values scatter about the glass's. Springs kept the hot anions from pairing. So fast a quench leaves more disorder than a real glass has, and the composition may really crystallise or unmix. VASP then calculated the cells in r²SCAN+rVV10 at one k-point, without spin. A cell counts as relaxed if no force is over 0.15 eV/Å. A learned potential proposes how the ions follow a strain or a field, and directions in which it slides are pinned. That can leave one cell's modulus a fifth too high. The moduli are Voigt's averages, an upper bound. Neighbours are counted within 1.32 times the cation's usual distance to its three nearest anions, and their means are over the cations. The mean bond length averages each kind of bond's median. The formation energy is from the elements' crystals and molecules, whose runs had their own cutoff and k-meshes, with no correction. The electrons' responses are plain r²SCAN's. The spectrum is of independent electrons on a finer mesh, with the empty bands raised by HSE06's shift. Tauc's line is fitted where α is 30,000 to 200,000 per cm, and no gap is given where it ends well below the cells' lowest transitions. The index is at 633 nm, from ε∞ in a finite field, with that spectrum's dispersion.", "check_against_measurements": {"summary": "Against measurements on dense films and bulk glasses of oxides and oxynitrides, this method's mean error, and its root-mean-square error in a change, were: density 1% low and 5% (45 cases); Young's modulus 18% low and 21% (29 cases); index 1% high and 3% (34 cases); dielectric constant κ 3% low and 37% (76 cases); Tauc gap 13% low and 23% (31 cases, and 1 with no value). Over amorphous materials of all sorts, they were 1% high and 2% for 50 bond lengths, and 1% high and 13% for 53 coordination numbers. No formation energy or thermal conductivity was compared.", "properties": {"density": {"bar": "met", "least_change_taken_as_resolved": "12%"}, "Young's modulus": {"bar": "missed, with an error in a change of 21% (23% among films), against a bar of 11% and 64% for predicting no change", "least_change_taken_as_resolved": "26%"}, "refractive index": {"bar": "missed, with an error in a change of 4.1% among films, against a bar of 3.5% and 19% for predicting no change", "least_change_taken_as_resolved": "7%"}, "dielectric constant κ": {"bar": "missed, with an error in a change of 37% (45% among films), against a bar of 15% and 90% for predicting no change", "least_change_taken_as_resolved": "57%"}, "Tauc gap": {"bar": "missed, with an error in a change of 23%, against a bar of 9% and 39% for predicting no change", "least_change_taken_as_resolved": "26%"}, "mean bond length": {"bar": "missed, with an error in a change of 2.7% among films, against a bar of 2% and 22% for predicting no change", "least_change_taken_as_resolved": "4%"}, "mean coordination number": {"bar": "missed, with an error in a change of 13% (15% among films), against a bar of 10% and 69% for predicting no change", "least_change_taken_as_resolved": "17%"}}}, "atoms_in_the_cell": {"Al": 30, "O": 63, "Ti": 9}, "density_g_per_cm3": 3.36, "youngs_modulus_gpa": 136.363, "mean_coordination": 4.897, "mean_bond_length_angstrom": 1.843, "formation_energy_ev_per_atom": -3.226, "static_dielectric_constant": 12.672, "refractive_index": 1.858, "tauc_gap_ev": 4.131, "bulk_modulus_gpa": 122.468, "shear_modulus_gpa": 51.872, "electronic_dielectric_constant": 3.349, "hse06_gap_between_levels_at_gamma_ev": 4.103, "failures": [], "structure_from_the_learned_potential": {"cubic_cell_side_angstrom": 10.373, "positions_angstrom": {"Al": [[3.689, 7.083, 1.289], [1.155, 7.526, 4.497], [7.699, 8.695, 7.711], [0.656, 8.533, 1.334], [3.718, 5.949, 4.284], [10.183, 2.847, 2.667], [1.885, 3.242, 5.424], [6.276, 6.982, 2.552], [0.665, 0.752, 9.379], [9.011, 5.678, 4.162], [3.164, 1.304, 7.886], [8.29, 4.654, 1.473], [0.407, 4.423, 8.195], [3.217, 8.852, 5.822], [8.418, 9.716, 0.041], [6.697, 3.343, 5.036], [4.825, 9.632, 3.134], [7.361, 8.066, 4.734], [5.096, 9.769, 7.747], [7.245, 4.194, 8.091], [9.561, 6.772, 9.677], [5.618, 8.823, 10.319], [6.641, 6.283, 10.232], [7.932, 0.494, 5.824], [9.534, 3.324, 5.879], [6.123, 1.552, 9.763], [8.946, 2.171, 8.495], [1.63, 3.014, 10.278], [7.012, 1.884, 2.72], [4.345, 3.894, 6.431]], "O": [[6.712, 10.162, 6.911], [5.003, 2.568, 5.301], [0.247, 3.199, 4.355], [4.733, 6.756, 10.21], [4.703, 4.002, 10.06], [2.685, 5.68, 0.75], [4.617, 9.019, 1.482], [8.277, 4.313, 5.042], [2.831, 0.612, 2.049], [6.568, 5.267, 1.479], [0.789, 8.879, 3.169], [0.146, 2.698, 9.27], [0.19, 0.459, 4.742], [8.952, 3.947, 7.716], [1.391, 8.804, 5.931], [5.387, 0.915, 3.184], [8.408, 5.549, 10.32], [6.159, 8.425, 8.628], [0.718, 3.872, 6.577], [9.243, 0.619, 9.444], [0.223, 1.112, 2.429], [4.895, 1.234, 8.559], [8.271, 9.554, 4.552], [7.93, 0.478, 2.225], [8.659, 8.267, 9.285], [2.407, 8.246, 1.24], [3.377, 9.655, 4.172], [1.745, 6.141, 3.202], [7.269, 7.487, 6.4], [2.385, 1.467, 9.825], [0.209, 6.906, 0.776], [1.286, 0.668, 7.724], [1.087, 9.739, 0.012], [0.959, 3.582, 1.433], [6.758, 7.724, 0.939], [6.605, 5.759, 8.54], [6.22, 3.919, 6.716], [0.152, 6.081, 8.487], [5.941, 8.413, 3.709], [3.207, 4.373, 4.957], [9.124, 9.499, 6.959], [9.606, 5.154, 2.551], [2.043, 4.282, 9.147], [4.584, 8.139, 6.762], [4.542, 6.359, 2.687], [8.469, 2.993, 2.055], [4.112, 5.352, 7.608], [2.493, 1.818, 4.436], [7.533, 1.789, 4.617], [3.623, 10.306, 6.838], [6.735, 10.297, 10.233], [3.028, 2.793, 6.961], [4.056, 9.478, 9.493], [6.034, 2.258, 1.042], [7.648, 6.678, 3.638], [6.068, 3.433, 3.283], [9.342, 9.099, 1.433], [9.069, 1.697, 6.705], [10.057, 6.761, 4.93], [7.318, 2.658, 9.055], [3.678, 3.368, 2.299], [5.24, 5.927, 5.307], [2.865, 7.27, 4.994]], "Ti": [[1.81, 0.285, 3.535], [5.205, 3.814, 1.521], [9.322, 10.162, 3.035], [2.953, 9.934, 0.492], [4.21, 2.249, 3.732], [3.64, 5.243, 9.398], [5.565, 6.633, 6.926], [0.303, 10.155, 6.423], [1.082, 5.527, 1.725]]}}, "structure_relaxed_by_dft": {"cubic_cell_side_angstrom": 10.357, "positions_angstrom": {"Al": [[3.682, 7.059, 1.294], [1.16, 7.523, 4.483], [7.691, 8.697, 7.745], [0.676, 8.513, 1.343], [3.736, 5.963, 4.301], [10.194, 2.833, 2.654], [1.885, 3.264, 5.424], [6.276, 6.949, 2.549], [0.651, 0.758, 9.406], [9.011, 5.654, 4.163], [3.135, 1.311, 7.883], [8.281, 4.645, 1.466], [0.378, 4.447, 8.179], [3.223, 8.875, 5.799], [8.351, 9.792, 0.205], [6.686, 3.299, 4.989], [4.841, 9.59, 3.124], [7.351, 8.025, 4.735], [5.071, 9.766, 7.741], [7.215, 4.168, 8.052], [9.533, 6.81, 9.667], [5.597, 8.793, 10.294], [6.639, 6.279, 10.208], [7.923, 0.48, 5.815], [9.519, 3.302, 5.873], [6.086, 1.555, 9.737], [8.925, 2.166, 8.503], [1.634, 3.036, 10.249], [7.045, 1.845, 2.655], [4.335, 3.882, 6.406]], "O": [[6.702, 10.157, 6.925], [4.962, 2.568, 5.212], [0.246, 3.208, 4.341], [4.729, 6.735, 10.2], [4.684, 3.969, 10.055], [2.687, 5.66, 0.754], [4.609, 9.003, 1.473], [8.261, 4.284, 5.026], [2.856, 0.639, 2.077], [6.553, 5.25, 1.463], [0.8, 8.884, 3.179], [0.141, 2.703, 9.271], [0.135, 0.465, 4.727], [8.928, 3.929, 7.703], [1.392, 8.852, 5.874], [5.453, 0.867, 3.129], [8.406, 5.566, 10.318], [6.13, 8.373, 8.613], [0.709, 3.851, 6.582], [9.215, 0.633, 9.491], [0.241, 1.095, 2.427], [4.858, 1.238, 8.548], [8.229, 9.535, 4.514], [7.97, 0.447, 2.058], [8.629, 8.316, 9.328], [2.419, 8.244, 1.267], [3.414, 9.704, 4.171], [1.73, 6.164, 3.19], [7.263, 7.492, 6.412], [2.385, 1.482, 9.819], [0.237, 6.898, 0.757], [1.271, 0.662, 7.747], [1.095, 9.748, 0.067], [0.972, 3.573, 1.432], [6.739, 7.716, 0.948], [6.598, 5.734, 8.522], [6.2, 3.844, 6.679], [0.114, 6.109, 8.456], [5.934, 8.373, 3.709], [3.175, 4.432, 4.994], [9.1, 9.468, 6.92], [9.595, 5.154, 2.542], [2.024, 4.306, 9.116], [4.57, 8.15, 6.749], [4.537, 6.34, 2.692], [8.49, 2.978, 2.026], [4.129, 5.335, 7.601], [2.458, 1.83, 4.432], [7.546, 1.747, 4.57], [3.602, 10.312, 6.825], [6.668, 10.281, 10.185], [3.024, 2.785, 6.938], [4.03, 9.448, 9.474], [6.037, 2.24, 1.03], [7.641, 6.643, 3.638], [6.118, 3.399, 3.228], [9.345, 9.026, 1.488], [9.059, 1.673, 6.706], [10.045, 6.759, 4.925], [7.287, 2.649, 9.033], [3.682, 3.325, 2.323], [5.26, 5.933, 5.315], [2.879, 7.306, 4.958]], "Ti": [[1.788, 0.305, 3.555], [5.207, 3.794, 1.53], [9.324, 10.119, 3.047], [2.966, 9.936, 0.513], [4.191, 2.127, 3.668], [3.638, 5.235, 9.388], [5.557, 6.648, 6.939], [0.286, 10.164, 6.429], [1.069, 5.522, 1.726]]}}, "run_times": ["melt and quench on the learned potential PET-MAD-S 1.6 (with VASP's single points, to correct its pressure), 6 runs (97 to 102 atoms): 4,474 to 6,767 s each on 4 vCPUs (AMD EPYC).", "r²SCAN+rVV10 relaxation in VASP, 6 runs (97 to 102 atoms): 310 to 1,076 s each on 16 vCPUs (AMD EPYC).", "r²SCAN response to a field in VASP, 4 runs (97 to 102 atoms): 713 to 1,248 s each on 16 vCPUs (AMD EPYC).", "r²SCAN+rVV10 force constants in VASP, 4 runs (97 to 102 atoms): 474 to 1,117 s each on 16 vCPUs (AMD EPYC, Intel Xeon).", "r²SCAN+rVV10 elastic constants in VASP, 6 runs (97 to 102 atoms): 678 to 1,417 s each on 16 vCPUs (AMD EPYC).", "HSE06 levels in VASP, 4 runs (97 to 102 atoms): 96 to 188 s each on 16 vCPUs (AMD EPYC, Intel Xeon).", "r²SCAN optical spectrum in VASP, 4 runs (97 to 102 atoms): 325 to 619 s each on 16 vCPUs (AMD EPYC)."]}